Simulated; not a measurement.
{"formula": "YTaN2", "space_group": "Pnma", "property": "orbital make-up of the electronic states", "method": {"name": "r²SCAN, with Löwdin's projections of the states", "program": "our DFT code", "known_error": "In our tests on 61 crystals, our DFT code and VASP agreed within 0.05 eV on a centre and 1 point on a share nine times in ten, but another choice of orbitals often changes a share by 10 to 60% of itself, and typically moves a centre by 0.1 eV, or by 0.3 for an early metal's d and 0.7 for a metal's p."}, "notes": ["Our DFT code projects the states on free atoms' orbitals, made orthogonal by Löwdin's method, and our own script averages over energy, so counts and shares are approximate.", "A shell's centre is the mean energy of the middle 80% of its filled states, over all its element's atoms, and its marks are the means around their 10% and 90% points. Its count includes its share of the bonds, so a formally empty shell has one too.", "What a shell has below the lowest energy that is counted, as in the 2s bands of N, O and F, is left out, so its count can be short.", "Energies are from the Fermi level, and states are counted down to −12 eV. A shell may have gaps between its marks, so its centre is a mean and needn't be a level. Weight in a distant band can pull a mark far out, and the centre too.", "Densities of states are of both spins, and are converged to about 5%, except beside narrow peaks and in dips. Those at the Fermi level are averaged over about 0.1 eV, so beside a steep edge they take in its tail.", "The rest of the states lies in shells that aren't named, such as most elements' outer s, or in no orbital, as between the atoms. Most metals' empty p shells aren't projected on, so their neighbours' counts and shares take in part of that weight.", "The d shell of Y is wide enough to take in part of the neighbours' states, so its weight in the filled states and at the Fermi level can be too high.", "These states are calculated without spin–orbit coupling, which would split Ta 5d."], "caution": "The crystal's structure or ground state is in some doubt; see the notes after the results.", "values": {"filled_shells": {"Y 4d": {"electrons_per_atom": 1.7, "centre_eV": -3.9, "lower_mark_eV": -6.4, "upper_mark_eV": -0.9}, "Ta 5d": {"electrons_per_atom": 3.2, "centre_eV": -3.93, "lower_mark_eV": -6.4, "upper_mark_eV": -0.6}, "N 2p": {"electrons_per_atom": 4.1, "centre_eV": -4.8, "lower_mark_eV": -6.5, "upper_mark_eV": -3.0}}, "states_at_the_fermi_level_per_eV_per_atom": 0.1, "mean_states_per_eV_per_atom_in_ranges_from_the_fermi_level": {"−1.5 to 0 eV": 0.32, "−0.3 to 0 eV": 0.2, "0 to 0.3 eV": 0.1, "0 to 1.5 eV": 0.28}, "shares_at_the_fermi_level_percent": {"Ta 5d": 58, "N 2p": 21, "Y 4d": 15, "the rest": 6}, "states_at_the_fermi_level_per_eV_per_atom_of_its_element": {"Y 4d": 0.059, "Ta 5d": 0.23, "N 2p": 0.042}}, "structure": {"cell": {"a": 5.65, "b": 3.228, "c": 11.004}, "sites": [["Y", "4c", 0.0891, 0.25, 0.1361], ["Ta", "4c", 0.4196, 0.25, 0.8854], ["N", "4c", 0.1625, 0.25, 0.758], ["N", "4c", 0.2407, 0.25, 0.4971]], "relaxed_in": "r²SCAN", "starting_structure": "a calculated one from the Alexandria database"}, "ground_state": {"method": "r²SCAN", "program": "our DFT code", "energy_above_hull_meV_per_atom": 26, "magnetic_order": "none"}, "notes_on_the_results": {"notes": ["Within 1.5 eV of the Fermi level the density of states, per eV and atom and averaged over about 0.1 eV, is highest (0.64) at −1.30 eV. It stays above half of that from −1.53 to −1.18 eV, which reaches beyond those 1.5 eV. Within 1.5 eV of the Fermi level it is lowest (0.082) at +0.05 eV.", "The remaining notes are on the crystal's structure and ground state.", "The ground state's bands, in r²SCAN, touch or overlap only slightly, and that functional can close a real gap."]}, "run_times": {"this_property": ["Our DFT code, r²SCAN single point with density of states (16 atoms, 308 k-points, 1,440-point k-mesh for the density of states): 38 s on 16 vCPUs (AMD EPYC)."]}}